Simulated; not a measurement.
{"material": "amorphous SiO₂/largely crystalline HfO₂ with an oxide layer of 50% Al and 50% B", "family": "dipole layers between amorphous silica and largely crystalline hafnia", "design": {"dopant": "Al", "codopant": "B", "share": 50}, "added_cations_1e14_per_cm2": {"Al": 3.63, "B": 3.63}, "method": "Learned potentials made this structure. NEP89 quenched the two films, and PET-MAD relaxed them, and then, with every mass set to 25 u, melted the middle of the stack at 5000 K, held it at 3200 K for 4.5 ps, cooled it to 1400 K in 9 ps and then to 100 K, and relaxed it. r²SCAN at 500 eV (PAW, Γ point, dipole correction) then relaxed it for up to 12 steps, towards 0.12 eV/Å. Atoms tagged 0 stayed where the potentials put them, and those tagged 2 moved as one body. The undoped stacks' and crystalline oxides' values were calculated beforehand in the DFT code, with the same PAW files. A threshold shift is the vacuum step of a blank, which is the same stack with a layer of HfO₂, less this stack's.", "check_against_measurements": "This method missed its check: for six elements, differences between mean shifts were 0.32 V off, where 0.25 was allowed and predicting no change gives 0.44. That supports a large change's direction, and not its size. The other quantities are unchecked. Measured with Al alone, in other stacks: +40 mV for each 10¹⁴/cm² (Suarez-Segovia et al., IEEE Electron Device Letters), and +0.12 V for 0.56 nm of its oxide (Zheng et al., IEEE Transactions on Electron Devices, 2022). No measured shift was compared for B.", "limits": "There is no silicon channel, gate metal or fixed charge, and the layer was put at the interface by hand. The potentials have no explicit long-range electrostatics. PET-MAD's energies favour large dipoles more than r²SCAN's do, so it probably exaggerates differences between layers. The slab's free faces can set its gap. The melt's height is fixed by an assumed volume for each oxide, which the added thickness mostly repeats.", "note": "This is one small glass. Its step scatters from glass to glass by 0.6 to 1.2 V, depending on the layer, so only the mean of many is a prediction. A state's shares are as the DFT code divides it among the atoms, and another division would give other shares.", "zero_of_the_shifts": "The blank only adds HfO₂ to HfO₂, which should shift nothing, yet its vacuum step lies 0.26 ± 0.05 V from that of the stack with no layer, for an unknown cause. So the zero of these shifts is unsure by about that much, and those from the blank were mostly more negative than the measured ones.", "threshold_shift_of_all_cells_V": {"mean": 0.003, "standard_error": 0.094, "cells": 128, "mean_from_the_stack_with_no_layer": 0.268}, "r2SCAN": {"vacuum_step_hafnia_less_silica_eV": -0.673, "slab_gap_eV": 4.5, "highest_filled_state_shares": {"Si": 0.0, "O": 0.95, "Hf": 0.04, "B": 0.0, "Al": 0.0}, "lowest_empty_state_shares": {"Si": 0.0, "O": 0.39, "Hf": 0.61, "B": 0.0, "Al": 0.0}, "threshold_shift_V": -1.632, "largest_force_left_eV_per_angstrom": 0.199, "dopants": {"Al": {"effective_coordination_number": 4.47, "oxygen_bond_angstrom": 1.841, "share_of_its_oxygens_on_Si": 0.24, "share_of_its_oxygens_on_Hf": 0.76}, "B": {"effective_coordination_number": 3.43, "oxygen_bond_angstrom": 1.431, "share_of_its_oxygens_on_Si": 0.0, "share_of_its_oxygens_on_Hf": 0.92}}, "Si_O_Si_bridges": 44, "oxygens_on_one_Si": 8, "O_O_bonds": 0}, "structure_from_the_learned_potentials": {"cell_angstrom": [10.5, 10.5, 29.0], "elements": "Si O Si Si Si O O Si O O Si O O O O O Si O Si O O O O Si O Si Si O O O O Si O O O Si Si Si O O O Si Si Si Si O Si O O O O O O Si O O Si O O O O O O O O O Si O O Si O O Hf Hf O O O O Hf O Hf O O O O O O O Hf O O O O Hf Hf O O O Hf Hf O O Hf Hf O O O Hf O O O O O O O Hf Hf O Hf O O O O O O O O Hf O Hf O Hf Hf O O Hf O Hf O Hf O Hf Hf O O B O B B O O O O O O B O Al Al Al O O O Al", "tags": "00010100000110000111010101100011010000111011011010101100001101001110101121222121112211121121222212212221221122112221221111221112121121122122111111111111111111111111", "positions_angstrom": [[4.517, 4.554, 6.43], [3.075, 4.313, 7.123], [4.161, 9.939, 6.447], [6.343, 5.365, 11.417], [8.043, 7.101, 6.512], [3.894, 1.0, 10.53], [4.951, 3.144, 5.773], [3.866, 0.668, 8.928], [1.1, 3.578, 8.79], [8.564, 9.489, 8.878], [5.426, 1.963, 6.79], [9.385, 0.628, 10.892], [9.31, 2.379, 12.823], [9.339, 2.092, 8.518], [1.422, 2.11, 6.682], [8.844, 5.83, 5.916], [1.598, 0.598, 7.263], [5.098, 4.789, 12.246], [2.913, 1.511, 11.764], [8.012, 8.983, 11.489], [9.036, 8.365, 6.574], [4.569, 3.129, 14.502], [6.899, 2.22, 7.356], [7.593, 8.044, 12.737], [2.257, 0.732, 8.742], [10.206, 6.394, 13.447], [9.072, 9.614, 10.425], [7.51, 6.721, 8.01], [4.508, 1.939, 8.144], [8.569, 0.456, 6.621], [0.812, 6.306, 17.646], [0.974, 8.32, 11.683], [5.689, 4.797, 7.537], [5.76, 2.144, 18.005], [2.621, 10.382, 6.228], [6.006, 6.187, 8.309], [9.541, 4.578, 6.632], [8.461, 1.982, 7.137], [0.554, 6.157, 14.795], [0.583, 6.821, 12.157], [10.444, 8.767, 10.543], [9.264, 9.726, 7.411], [4.044, 4.039, 13.27], [7.173, 4.793, 15.232], [1.624, 3.633, 7.237], [1.266, 1.513, 11.58], [10.192, 1.868, 11.531], [5.227, 0.574, 5.975], [5.935, 5.863, 9.916], [0.638, 4.596, 6.372], [9.424, 5.086, 12.995], [5.017, 7.252, 7.588], [2.526, 8.644, 11.281], [2.763, 9.314, 12.811], [9.304, 4.631, 8.265], [4.519, 5.859, 5.439], [5.155, 7.275, 5.962], [0.322, 10.137, 7.456], [6.998, 6.667, 12.177], [3.213, 0.361, 12.885], [6.736, 7.377, 5.578], [7.547, 3.635, 14.079], [4.384, 8.617, 5.54], [4.37, 9.854, 8.086], [8.428, 1.914, 17.74], [9.965, 3.286, 10.724], [8.485, 3.808, 12.745], [8.979, 3.137, 6.115], [3.706, 8.333, 13.605], [10.008, 3.449, 9.15], [3.269, 2.992, 12.261], [6.322, 0.949, 15.544], [3.693, 2.835, 22.041], [2.026, 6.72, 19.2], [8.936, 1.424, 21.556], [3.695, 1.463, 23.515], [1.946, 3.953, 21.739], [3.545, 0.158, 19.341], [0.194, 2.838, 22.036], [7.288, 2.546, 20.0], [5.417, 1.002, 19.541], [1.554, 2.476, 17.728], [5.442, 1.424, 21.555], [3.691, 6.722, 23.486], [1.688, 4.272, 16.201], [8.475, 5.632, 15.684], [8.503, 9.652, 18.542], [1.948, 9.209, 21.727], [5.692, 6.564, 19.375], [7.765, 8.352, 16.136], [7.194, 4.283, 23.56], [8.777, 7.197, 17.947], [3.69, 4.28, 23.561], [0.197, 8.093, 22.007], [5.442, 5.431, 23.125], [8.942, 3.95, 21.744], [8.502, 10.474, 15.016], [3.7, 9.519, 23.545], [8.946, 0.168, 23.133], [8.268, 1.92, 15.765], [5.442, 3.951, 21.749], [0.196, 4.283, 23.554], [7.196, 8.089, 22.011], [10.11, 4.94, 16.672], [0.193, 6.723, 23.479], [5.439, 6.678, 21.533], [3.713, 2.768, 19.78], [10.415, 8.676, 18.08], [5.451, 9.207, 21.73], [1.946, 6.682, 21.529], [0.336, 0.027, 19.014], [3.664, 0.553, 16.681], [7.191, 1.465, 23.517], [0.198, 9.52, 23.545], [0.196, 1.464, 23.506], [8.988, 1.03, 19.463], [3.698, 8.09, 22.009], [7.191, 6.723, 23.488], [4.806, 2.089, 16.211], [3.933, 7.637, 19.57], [6.436, 6.886, 17.504], [7.194, 0.067, 20.131], [8.938, 6.679, 21.53], [7.2, 9.52, 23.55], [2.035, 8.579, 18.169], [2.905, 4.979, 19.15], [5.863, 9.708, 18.472], [1.945, 5.431, 23.118], [0.052, 7.392, 19.835], [7.191, 2.836, 22.042], [0.108, 2.392, 19.991], [4.749, 7.332, 14.926], [8.943, 5.43, 23.12], [0.07, 8.831, 16.166], [7.081, 8.12, 19.873], [5.449, 0.168, 23.134], [1.95, 1.426, 21.554], [7.186, 3.789, 18.508], [8.946, 9.208, 21.728], [1.949, 0.169, 23.131], [3.315, 6.808, 16.111], [1.793, 1.431, 19.391], [3.883, 9.378, 17.732], [6.013, 5.779, 14.789], [9.066, 7.715, 13.66], [7.644, 7.436, 17.185], [5.152, 8.926, 16.026], [7.188, 9.436, 19.224], [2.261, 3.424, 17.111], [6.617, 8.73, 13.806], [1.104, 9.198, 13.093], [9.734, 3.18, 15.756], [7.502, 4.192, 11.491], [7.357, 5.465, 19.778], [9.182, 4.656, 18.43], [3.88, 3.98, 18.876], [3.632, 3.522, 17.377], [2.233, 5.702, 15.299], [8.965, 6.249, 19.553], [6.679, 9.705, 15.37], [5.224, 4.582, 18.872], [6.847, 3.664, 16.385], [3.162, 5.257, 13.883], [9.22, 8.887, 15.175]]}, "structure_after_r2SCAN": {"cell_angstrom": [10.5, 10.5, 29.0], "elements": "Si O Si Si Si O O Si O O Si O O O O O Si O Si O O O O Si O Si Si O O O O Si O O O Si Si Si O O O Si Si Si Si O Si O O O O O O Si O O Si O O O O O O O O O Si O O Si O O Hf Hf O O O O Hf O Hf O O O O O O O Hf O O O O Hf Hf O O O Hf Hf O O Hf Hf O O O Hf O O O O O O O Hf Hf O Hf O O O O O O O O Hf O Hf O Hf Hf O O Hf O Hf O Hf O Hf Hf O O B O B B O O O O O O B O Al Al Al O O O Al", "tags": "00010100000110000111010101100011010000111011011010101100001101001110101121222121112211121121222212212221221122112221221111221112121121122122111111111111111111111111", "positions_angstrom": [[4.517, 4.554, 6.43], [3.075, 4.313, 7.123], [4.161, 9.939, 6.447], [6.423, 5.235, 11.334], [8.043, 7.101, 6.512], [3.945, 1.021, 10.519], [4.951, 3.144, 5.773], [3.866, 0.668, 8.928], [1.1, 3.578, 8.79], [8.564, 9.489, 8.878], [5.426, 1.963, 6.79], [9.536, 0.519, 10.818], [9.374, 2.222, 12.751], [9.339, 2.092, 8.518], [1.422, 2.11, 6.682], [8.844, 5.83, 5.916], [1.598, 0.598, 7.263], [5.178, 4.726, 12.202], [2.992, 1.52, 11.78], [8.162, 8.852, 11.415], [9.036, 8.365, 6.574], [4.744, 2.985, 14.392], [6.899, 2.22, 7.356], [7.784, 7.845, 12.612], [2.257, 0.732, 8.742], [10.418, 6.212, 13.257], [9.197, 9.514, 10.372], [7.51, 6.721, 8.01], [4.508, 1.939, 8.144], [8.569, 0.456, 6.621], [1.248, 6.066, 17.166], [1.119, 8.227, 11.539], [5.689, 4.797, 7.537], [6.003, 1.821, 17.744], [2.621, 10.382, 6.228], [6.006, 6.187, 8.309], [9.541, 4.578, 6.632], [8.461, 1.982, 7.137], [0.754, 5.974, 14.602], [0.796, 6.7, 11.98], [10.569, 8.654, 10.4], [9.264, 9.726, 7.411], [4.161, 4.014, 13.305], [7.343, 4.616, 15.056], [1.624, 3.633, 7.237], [1.364, 1.48, 11.527], [10.293, 1.763, 11.482], [5.227, 0.574, 5.975], [5.928, 5.817, 9.89], [0.638, 4.596, 6.372], [9.604, 4.934, 12.764], [5.017, 7.252, 7.588], [2.659, 8.639, 11.176], [2.839, 9.273, 12.732], [9.304, 4.631, 8.265], [4.519, 5.859, 5.439], [5.155, 7.275, 5.962], [0.322, 10.137, 7.456], [7.202, 6.48, 12.04], [3.268, 0.326, 12.861], [6.736, 7.377, 5.578], [7.651, 3.531, 13.846], [4.384, 8.617, 5.54], [4.37, 9.854, 8.086], [8.674, 1.619, 17.444], [10.006, 3.21, 10.72], [8.608, 3.687, 12.539], [8.979, 3.137, 6.115], [3.762, 8.28, 13.53], [10.008, 3.449, 9.15], [3.277, 3.012, 12.308], [6.546, 0.716, 15.272], [3.973, 2.482, 21.772], [2.318, 6.426, 18.95], [9.216, 1.071, 21.287], [3.975, 1.11, 23.247], [2.226, 3.6, 21.47], [3.813, -0.166, 19.076], [0.474, 2.485, 21.768], [7.563, 2.204, 19.724], [5.688, 0.65, 19.278], [1.802, 2.157, 17.454], [5.721, 1.071, 21.286], [3.971, 6.369, 23.218], [1.925, 4.013, 15.983], [8.676, 5.422, 15.458], [8.768, 9.344, 18.28], [2.228, 8.856, 21.458], [5.958, 6.248, 19.107], [8.049, 8.125, 15.909], [7.473, 3.93, 23.291], [9.096, 6.885, 17.651], [3.97, 3.927, 23.293], [0.476, 7.74, 21.739], [5.721, 5.078, 22.856], [9.222, 3.597, 21.476], [8.739, 10.251, 14.757], [3.979, 9.166, 23.277], [9.226, -0.185, 22.864], [8.486, 1.693, 15.482], [5.721, 3.598, 21.481], [0.475, 3.93, 23.285], [7.476, 7.736, 21.743], [10.319, 4.679, 16.404], [0.472, 6.37, 23.21], [5.719, 6.325, 21.264], [3.966, 2.458, 19.516], [10.691, 8.41, 17.838], [5.73, 8.854, 21.462], [2.226, 6.329, 21.26], [0.58, -0.264, 18.759], [3.879, 0.226, 16.438], [7.47, 1.112, 23.248], [0.478, 9.167, 23.277], [0.475, 1.111, 23.238], [9.24, 0.726, 19.194], [3.977, 7.737, 21.74], [7.47, 6.37, 23.219], [4.996, 1.778, 16.0], [4.19, 7.309, 19.342], [6.743, 6.612, 17.268], [7.465, -0.274, 19.887], [9.217, 6.326, 21.261], [7.48, 9.166, 23.282], [2.257, 8.318, 18.034], [3.152, 4.675, 18.897], [6.123, 9.357, 18.237], [2.225, 5.078, 22.849], [0.326, 6.999, 19.514], [7.471, 2.483, 21.774], [0.382, 2.07, 19.724], [4.881, 7.131, 14.692], [9.223, 5.077, 22.851], [0.363, 8.658, 15.935], [7.393, 7.775, 19.612], [5.728, -0.185, 22.866], [2.229, 1.073, 21.285], [7.433, 3.473, 18.26], [9.226, 8.855, 21.459], [2.229, -0.184, 22.863], [3.61, 6.854, 16.161], [2.066, 1.109, 19.116], [4.125, 9.012, 17.457], [6.19, 5.623, 14.663], [9.269, 7.524, 13.472], [7.941, 7.155, 16.913], [5.428, 8.674, 15.811], [7.459, 9.106, 18.973], [2.485, 3.141, 16.863], [6.754, 8.499, 13.634], [1.172, 9.105, 12.956], [9.934, 2.975, 15.471], [7.572, 4.051, 11.306], [7.616, 5.145, 19.511], [9.476, 4.368, 18.182], [4.124, 3.669, 18.618], [3.868, 3.237, 17.146], [2.347, 5.725, 15.541], [9.213, 5.944, 19.285], [6.917, 9.464, 15.175], [5.477, 4.272, 18.629], [7.084, 3.436, 16.171], [3.436, 5.294, 14.05], [9.497, 8.7, 14.97]]}, "run_times": ["melt and quench of 2 cells with the learned potential PET-MAD, 64 runs (164 atoms): 2,103 to 6,297 s each on 4 vCPUs (AMD EPYC, Intel Xeon).", "r²SCAN relaxation, 128 runs (164 atoms): 118 to 925 s each on 16 vCPUs (AMD EPYC, Intel Xeon).", "HSE06 single point, 4 runs (164 atoms): 369 to 558 s each on 16 vCPUs (AMD EPYC)."]}